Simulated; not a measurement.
{"formula": "Mn3CoP4", "space_group": "Pm", "property": "plasma frequency and Fermi velocity", "method": {"name": "r²SCAN", "program": "The DFT code and BoltzTraP2 26.3.1", "known_error": "In our tests on 28 metals, its plasma frequencies missed the measured ones by 13% in the median and were mostly too high, most of all in the magnets Fe and FeSn, at 1.7 and 2.6 times the measured."}, "notes": ["BoltzTraP2 interpolated the bands from 779 irreducible k-points. The sums over the Fermi surface are at 300 K, without spin–orbit coupling. The plasma frequency is Drude's, unscreened. All electrons are taken to have one mean free path λ, which isn't calculated. Correlations that make electrons heavier are left out.", "These are the figures of the magnetic order that is given, and can change much with that order.", "The remaining notes are on the crystal's structure and ground state.", "r²SCAN puts the magnetic metals Cr, Fe and Co too low in energy beside many of their compounds, so one that has been made can seem unstable, most of all where that element is among its competing phases.", "r²SCAN can give a metal moments that are too large, or that the real one lacks, and can choose the wrong order."], "caution": "The crystal's structure or ground state is in some doubt; see the notes after the results.", "structure": {"cell": {"a": 5.173, "b": 3.235, "c": 5.778, "beta": 90.59}, "sites": [["Mn", "1a", 0, 0, 0], ["Mn", "1a", 0.4899, 0, 0.9027], ["Mn", "1b", 0.0003, 0.5, 0.3937], ["Co", "1b", 0.501, 0.5, 0.5022], ["P", "1a", 0.3122, 0, 0.2837], ["P", "1a", 0.7993, 0, 0.6231], ["P", "1b", 0.1883, 0.5, 0.7672], ["P", "1b", 0.6842, 0.5, 0.1345]], "relaxed_in": "r²SCAN", "starting_structure": "a calculated one from the Materials Project"}, "values": {"plasma_frequency_eV": 1.9, "rms_fermi_velocity_1e5_m_per_s": 2.81, "resistivity_times_mean_free_path_1e-16_ohm_m2": 41.3, "lowest_plasma_frequency_eV": 0.85, "highest_plasma_frequency_eV": 2.83, "resistivity_times_mean_free_path_along_best_axis_1e-16_ohm_m2": 19.7, "resistivity_times_mean_free_path_along_worst_axis_1e-16_ohm_m2": 155}, "ground_state": {"method": "r²SCAN", "program": "dft", "energy_above_hull_meV_per_atom": 25, "magnetic_order": "antiferromagnetic"}, "notes_on_the_results": {"notes": ["The plasma frequency is 2.83 eV along b, 1.46 at 13° from [101] and 0.85 at 7° from [10−1], with a root mean square of 1.90. On their own k-mesh, these sums have 0.21 states per eV and atom at the Fermi level.", "The resistivity times λ is 19.7 × 10⁻¹⁶ Ω m² along b, 65.0 at 14° from [101] and 155 at 7° from [10−1], with a harmonic mean of 41.3.", "The remaining notes are on the crystal's structure and ground state.", "Against the structure on which the magnetic orders were first compared, the lowest one's relaxation strains the crystal by up to 1.3% and shifts atoms by up to 0.05 Å."]}, "run_times": {"this_property": ["r²SCAN single point with band energies, 6 runs (16 atoms, 450 k-points, spin-polarised): from 34 s (bands at 110 k-points) to 93 s (bands at 320 k-points) on 16 vCPUs (AMD EPYC), summing to 6.4 min.", "BoltzTraP2, band interpolation and Boltzmann transport, 3 runs (16 atoms, 12 bands): from 5 s (110 irreducible k-points) to 8 s (779 irreducible k-points) on 4 vCPUs (AMD EPYC), summing to 18 s.", "Together these used 1.7 vCPU-hours."]}}